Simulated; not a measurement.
{"formula": "PrRu2B2", "space_group": "Fddd", "property": "orbital make-up of the electronic states", "method": {"name": "r²SCAN, with Löwdin's projections of the states", "program": "our DFT code", "known_error": "In our tests on 61 crystals, our DFT code and VASP agreed within 0.05 eV on a centre and 1 point on a share nine times in ten, but another choice of orbitals often changes a share by 10 to 60% of itself, and typically moves a centre by 0.1 eV, or by 0.3 for an early metal's d and 0.7 for a metal's p."}, "notes": ["Our DFT code projects the states on free atoms' orbitals, made orthogonal by Löwdin's method, and our own script averages over energy, so counts and shares are approximate.", "A shell's centre is the mean energy of the middle 80% of its filled states, over all its element's atoms, and its marks are the means around their 10% and 90% points. Its count includes its share of the bonds, so a formally empty shell has one too.", "Energies are from the Fermi level, and states are counted down to −12 eV, or −17 for Pr 5d and B 2p. A shell may have gaps between its marks, so its centre is a mean and needn't be a level. Weight in a distant band can pull a mark far out, and the centre too.", "Densities of states are of both spins, and are converged to about 5%, except beside narrow peaks and in dips. Those at the Fermi level are averaged over about 0.1 eV, so beside a steep edge they take in its tail.", "The rest of the states lies in shells that aren't named, such as most elements' outer s, or in no orbital, as between the atoms. Most metals' empty p shells aren't projected on, so their neighbours' counts and shares take in part of that weight.", "The d shell of Pr is wide enough to take in part of the neighbours' states, so its weight in the filled states and at the Fermi level can be too high.", "The remaining notes are on the crystal's structure and ground state.", "Pr is calculated as trivalent, with its 4f electrons held in the core, so their moment and levels are left out. Its PAW file is pslibrary's, regenerated with an added f projector that was set by agreement with VASP."], "values": {"filled_shells": {"Pr 5d": {"electrons_per_atom": 1.9, "centre_eV": -2.55, "lower_mark_eV": -6.7, "upper_mark_eV": -0.5}, "Ru 4d": {"electrons_per_atom": 7.2, "centre_eV": -2.56, "lower_mark_eV": -5.5, "upper_mark_eV": -0.6}, "B 2p": {"electrons_per_atom": 2.3, "centre_eV": -3.14, "lower_mark_eV": -4.8, "upper_mark_eV": -1.1}}, "states_at_the_fermi_level_per_eV_per_atom": 0.41, "mean_states_per_eV_per_atom_in_ranges_from_the_fermi_level": {"−1.5 to 0 eV": 0.85, "−0.3 to 0 eV": 0.56, "0 to 0.3 eV": 0.32, "0 to 1.5 eV": 0.36}, "shares_at_the_fermi_level_percent": {"Ru 4d": 58, "B 2p": 18, "Pr 5d": 14, "the rest": 10}, "states_at_the_fermi_level_per_eV_per_atom_of_its_element": {"Pr 5d": 0.29, "Ru 4d": 0.59, "B 2p": 0.18}}, "structure": {"origin_choice": 2, "cell": {"a": 6.499, "b": 9.167, "c": 10.031}, "sites": [["Pr", "8a", 0.125, 0.125, 0.125], ["Ru", "16g", 0.125, 0.125, 0.4886], ["B", "16f", 0.125, 0.4444, 0.125]], "relaxed_in": "r²SCAN", "starting_structure": "a calculated one from the Materials Project"}, "ground_state": {"method": "r²SCAN", "program": "our DFT code", "energy_above_hull_meV_per_atom": 0, "magnetic_order_without_4f_moments": "none"}, "notes_on_the_results": {"notes": ["Within 1.5 eV of the Fermi level the density of states, per eV and atom and averaged over about 0.1 eV, is highest (1.32) at −1.40 eV. It stays above half of that from −2.33 to −0.43 eV, which reaches beyond those 1.5 eV. Within 1.5 eV of the Fermi level it is lowest (0.24) at +0.45 eV."]}, "run_times": {"this_property": ["Our DFT code, r²SCAN single point with density of states (10 atoms, 8×8×8 k-mesh, 14×14×14 k-mesh for the density of states): 28 s on 16 vCPUs (AMD EPYC)."]}}